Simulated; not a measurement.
{"series": "Rh(cyclo[CCH2CH2CHCHCH2CH2CH])(EtCp)* (EtCp is ethylcyclopentadienyl, C7H9), on the clean faces of conductors", "what_changes": "the face", "about": "These values are gathered from the members' own records, and the series may have further members that aren't given here. A pair of members is compared in the methods that have both. The methods disagree on it if two put it in opposite orders, each by more than any stated margin, and it's otherwise too close to tell if one is within that margin. Signs are counted likewise. A percentage is null where the mean size is within the margin. Agreement between methods doesn't show that they're right.", "quantities": [{"quantity": "the energy of Rh(solid) + 15 CH4(g) → Rh(cyclo[CCH2CH2CHCHCH2CH2CH])(EtCp)* + 20 H2(g), in eV", "methods_and_checks": ["Plane-wave PAW DFT. rev-vdW-DF2 made the structures and vibrations, from starts that learned potentials proposed, and r²SCAN+rVV10, optB88-vdW and RPBE are single points on those structures. optB88-vdW is close kin to rev-vdW-DF2, so their agreement shows little, and RPBE has no dispersion, so it binds large fragments too weakly. A star marks what is adsorbed. Each fragment is alone in its cell on a clean face, where a film that grows is crowded and rough. Energies are electronic, with no zero-point energy unless they say so. Against 9 binding energies of H, O and small molecules on Ru, Rh and Ir, derived from measurements, the mean absolute error was 0.33 eV (29% of the mean size) in rev-vdW-DF2, 0.49 (43%) in r²SCAN+rVV10, 0.33 (29%) in optB88-vdW and 0.29 (25%) in RPBE. In rev-vdW-DF2, all of them were too strong. RPBE's error is mostly that of NH₃ and two alkanes, which it binds too weakly or not at all. In rev-vdW-DF2, 7 differences between them of over 0.2 eV (0.61 on average) were 25% off, and 100% had the right sign. So rev-vdW-DF2 missed our pass mark (0.2 eV and 25%, with differences under 50% off and 85% right in sign). Trends between faces are barely tested. No measured case had a halogen, a precursor or a large ligand, or was on Mo or a compound. In all 26 whole reactions that were checked against tabulated enthalpies (of metal halides, carbonyls and RuO₄), all four methods put the way from the gaseous precursor to the film too far uphill, by a mean 1.6 to 1.9 eV a molecule (47% to 57% of the mean size). Their spread doesn't show this error, and how it's shared among the steps is unknown."], "members": [{"member": "Rh(100)", "note": "It has a ring that lies on the slab, and holds its Rh by only one carbon, so it's well on the way to splitting. In DFT 1 of its 4 starts didn't stay whole, and the lowest of those became Rh(cyclo[CCH2CH2CHCHCH2CH2CH])* + (EtCp)*, so this minimum may be a high and short-lived one, whose energy is no guide to how strongly the face binds it.", "rev-vdW-DF2": 11.41, "r²SCAN+rVV10": 12.55, "optB88-vdW": 11.48, "RPBE": 17.01}, {"member": "Rh(211)", "note": "It has a ring that lies on the slab, and holds its Rh by only one carbon, so it's well on the way to splitting.", "rev-vdW-DF2": 10.91, "r²SCAN+rVV10": 12.1, "optB88-vdW": 11.05, "RPBE": 16.59}], "agreement": {"margin": 0.05, "all methods but RPBE": {"on_each_member's_sign": {"agree": 2, "disagree": 0}, "on_each_pair's_order": {"agree": 1, "disagree": 0}}, "all methods": {"on_each_member's_sign": {"agree": 2, "disagree": 0}, "on_each_pair's_order": {"agree": 1, "disagree": 0}}, "r²SCAN+rVV10 against rev-vdW-DF2": {"on_each_member's_sign": {"agree": 2, "disagree": 0}, "on_each_pair's_order": {"agree": 1, "disagree": 0}, "mean_difference": 1.17, "mean_absolute_difference_as_percent_of_the_mean_size": 10.4, "mean_absolute_difference_in_changes_between_members_as_percent_of_their_mean_size": 10.0}, "optB88-vdW against rev-vdW-DF2": {"on_each_member's_sign": {"agree": 2, "disagree": 0}, "on_each_pair's_order": {"agree": 1, "disagree": 0}, "mean_difference": 0.105, "mean_absolute_difference_as_percent_of_the_mean_size": 0.9, "mean_absolute_difference_in_changes_between_members_as_percent_of_their_mean_size": 14.0}, "RPBE against rev-vdW-DF2": {"on_each_member's_sign": {"agree": 2, "disagree": 0}, "on_each_pair's_order": {"agree": 1, "disagree": 0}, "mean_difference": 5.64, "mean_absolute_difference_as_percent_of_the_mean_size": 50.5, "mean_absolute_difference_in_changes_between_members_as_percent_of_their_mean_size": 16.0}}}]}